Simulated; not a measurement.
{"formula": "Gd(OH)2Cl", "space_group": "P2_1/m", "property": "altermagnetism and spin splitting", "method": {"name": "r²SCAN", "program": "dft", "known_error": "Its classing of a given order agreed with a second analysis for all 137 antiferromagnets in our tests, so it is as sure as the calculated order and structure."}, "notes": ["These values belong to the calculated collinear order, which may well not be the real one, and another order would have others.", "The remaining notes are on the crystal's structure and ground state.", "The gap in r²SCAN is typically 20 to 30% too narrow, by our tests.", "r²SCAN can choose the wrong magnetic order, or give one to a crystal that really has none."], "values": {"is_altermagnet": false, "largest_spin_moment_within_a_sphere_μB": 6.89}, "structure": {"cell": {"a": 6.163, "b": 3.747, "c": 6.72, "beta": 110.95}, "sites": [["Gd", "2e", 0.1983, 0.25, 0.3741], ["O", "2e", 0.0652, 0.25, 0.6629], ["O", "2e", 0.6016, 0.25, 0.4158], ["H", "2e", 0.181, 0.25, 0.805], ["H", "2e", 0.6164, 0.25, 0.2775], ["Cl", "2e", 0.7435, 0.25, 0.9369]], "relaxed_in": "r²SCAN", "starting_structure": "a measured one from the Crystallography Open Database"}, "ground_state": {"method": "r²SCAN", "program": "dft", "energy_above_hull_meV_per_atom": 0, "magnetic_order": "antiferromagnetic"}, "notes_on_the_results": {"notes": ["In the calculated order, spins are opposed in all of the Gd–Gd pairs at 3.75 Å and in half at 3.91 Å. The real crystal's pattern can be another.", "It isn't an altermagnet, since a translation takes one spin's atoms to the other's, which makes the two spins' bands the same at every k-point. None of the orders that were searched is one."]}}